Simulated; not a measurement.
{"title": "Selective deposition: a molecule's loss from a full layer of SiMe₂(NMe₂)₂ [bis(dimethylamino)dimethylsilane] on amorphous HfO₂ with 6.7 OH per nm², by heat", "notation": "A star marks what is bound to the surface. Where an atom or a bond is called the face's, it may be the layer's.", "scope": "Only a few sorts of loss were searched, and “the by-product” is whatever leaves the layer. The molecule's going back as it came isn't among them. A step that takes a proton of the face's was tried only for a molecule with one nearby. No other isomer of what leaves was searched.", "series": [{"series": "Selective deposition: a molecule's loss from a layer of SiMe₂(NMe₂)₂ [bis(dimethylamino)dimethylsilane] on each surface, by heat", "what_changes": "the surface"}, {"series": "Selective deposition: a molecule's loss from a layer of each inhibitor on amorphous HfO₂ with 6.7 OH per nm², by heat", "what_changes": "the inhibitor"}], "method": {"slab": "The slab was cut from a glass that the learned potential PET-MAD-S 1.6 quenched from the melt, and that r²SCAN+rVV10 relaxed to zero stress. Its lower part is held, and carries three split water molecules. That potential placed the water, and annealed the slab, and r²SCAN+rVV10 then chose among several forms. It carries a layer of SiC₄H₁₂N from SiMe₂(NMe₂)₂, held by Si–O bonds, in place of some of the face's H (SiMe₂(NMe₂)₂ + H* → SiC₄H₁₂N* + C₂H₇N), with 2 in the cell, or 1.7 per nm². Learned potentials proposed that packing, and it's full by our own criterion. For each sort of loss up to three molecules were tried, from the half that the potential finds better held (or the nearest pairs, for a disulfide), and the easiest is given. A weaker one may go sooner, and the last ones later. For this record DFT relaxed all but the 49 held atoms of the slab's 139 (Hf₂₈Si₂C₈H₃₆N₂O₆₃), in a periodic cell of 11.05 by 10.82 Å at 92° (1.19 nm²) that is 32.5 Å high.", "dft": "Plane-wave PAW DFT, with a cutoff of 540 eV (around which the plane waves fade out), the Γ point alone, Gaussian smearing of 0.01 eV and a dipole correction. Each gas is one molecule in a box, at the same cutoff. Structures were converged on r²SCAN+rVV10's own forces, to 0.03 eV/Å unless a doubt says otherwise, by our optimiser, in which a learned potential only chooses the next point. Each energy is then a single point with a search for lower electronic states, magnetic ones included. The values in HSE06-D3(BJ), optB88-vdW, rev-vdW-DF2 and ωB97M-V are such single points on r²SCAN+rVV10's structures, and not those methods' own minima or saddles.", "search_for_reactions": "The sorts of reaction were chosen by rule, from the molecule's groups and the face's sites. Each was searched with the potential PET-MAD (PET-MAD-S 1.6, learned from r²SCAN without spin), with D3(BJ) added, from many conformers at a few sites of each kind, by climbing from half-made bonds and by driving them. DFT followed the likeliest paths of the likeliest sorts, going by their tops and by how firmly their products are held. A product is its own path's, and a lower one may lie at another site. A saddle has a negative curvature in DFT, and was followed down on both sides. No barrier was searched for between the layer and a path's own start. A lower path, or another reaction altogether, may exist.", "warnings": "The optimiser's points go through the program's interface for dynamics, which can warn of a trajectory's energy whenever the search jumps to an unrelated structure. A real change of electronic state at a given structure shows against its single point, and is then listed as a doubt.", "states": "All of these are r²SCAN+rVV10's, unless a key names another method. An atom's number is its place in the cell, and a bonded neighbour is any atom within about 1.3 times the sum of the covalent radii, which at a saddle can be a mere contact. Energies count from the surface before the step, with any arriving gas far away. An imaginary wavenumber is from DFT's curvature along a direction that the optimiser's model gave, so its size is a lower limit. A slab's gap and edges are those of the whole thin slab at its k-points, surface states and underside included, so they aren't the material's own. Where a molecule has no bound empty level, its LUMO is a state of its box. The dipole is the whole cell's, and is positive where its positive end is on top. Lists of vibrations hold the other atoms still, and so can give a smaller imaginary one. Positions are those of the molecule and the atoms that hold it, with the vacuum along +z."}, "known_errors": ["This method's transition states missed our check against measurements: r²SCAN+rVV10 put 18 of 19, mostly of small molecules on silicon and metals, lower against the gas than experiments do, and was off by 0.38 eV on average (76% of their mean size, or 3.7 decades in a rate at 250 °C), and rev-vdW-DF2 by 0.30 eV (59%). A second check judged r²SCAN+rVV10's mean errors by pass marks that we fixed beforehand. Its measurements are mostly of small molecules, and its desorptions mostly of weakly bound ones, near 200 K. The 55 free-energy barriers to desorption from metals were 22% off, mostly too high, which passes, but is no better than guessing one value for all (rev-vdW-DF2 was 30% off, mostly too low, and misses). Without Au and Ag r²SCAN+rVV10's error is 32%, which would miss. The 31 on bare oxides and graphite were 18% off, which passes (rev-vdW-DF2 was 29% off, and misses). The 20 prefactors of desorption were 1.5 decades off, mostly too high, which only just passes, but is no better than guessing one value for all. The 16 free-energy barriers to a first reaction on metals were 26% off, mostly too low, which misses (rev-vdW-DF2 was 26% off, mostly too low, and misses). The 14 free-energy barriers to a layer's decomposition on metals were 51% off, mostly too high, which misses, and is no better than guessing one value for all (rev-vdW-DF2 was 50% off, and misses). The worst was four times too high, in a perfect layer that left its fragments no free site, and 3 more layers gave no value. The 10 chances that a precursor reacts at a collision were 4.2 decades off, too high in 8, which misses, and is no better than guessing one value for all (rev-vdW-DF2 was 4.0 decades off, too high in 8, and misses). About half of those references are our estimates from the dose that saturates a face, whereas the calculation is for its best site. The 12 chances that H₂ or CH₄ reacts at a collision with a metal were 1.6 decades off, too high in 12, which passes (rev-vdW-DF2 was 1.0 decades off, too high in 10, and passes). The 43 full layers' densities were 27% off, which misses. On metals the outcome was right for 42 of 43 molecules that react on heating, and 18 of 27 that leave whole, which misses. Another 5 of its slowest cases hadn't ended. No rate was checked for a precursor of Mo, Ru or Hf, on a native oxide, or for any precursor on a layer.", "Outside the rates, energies are electronic ones, extrapolated to no smearing, with no zero-point, thermal or entropy terms and no spin–orbit coupling. They hold for this slab and coverage, and the slab's size wasn't varied for this case.", "The layer is one small, perfect patch, and its neighbours' rearranging adds noise to every energy. A molecule beside a gap, a step or an earlier loss may go much sooner. One that has made further bonds to the face or to its neighbours, which this layer leaves out, may go much later.", "These are calculated steps on ideal slabs, and no forecast of whether or where a film grows, even where the methods agree. A rule that we built on such steps called 22 of 50 published cases of selective deposition rightly (44%), where always saying “no selectivity” gets 25."], "doubts": ["This is one patch of 1.2 nm² of one glass, whose sites differ from each other and from other patches'."], "reactions": [{"sort": "leaving with a proton of the face's", "equation": "C₄H₁₂NOSi* + H* → C₄H₁₃NOSi", "reacting_bonds": {"where_the_path's_search_began": "with the proton of an OH bonded to two Hf, for the first molecule that was tried", "bonds_to_form": ["H95–O102"], "bonds_to_break": ["O94–H95"], "bonds_free_to_break_or_stay": ["O102–Hf55"]}, "outcome": "One saddle was found on the path.", "values": [{"quantity": "energy of the highest saddle, from the surface before it", "eV": {"r²SCAN+rVV10": 1.0, "HSE06-D3(BJ)": 1.04, "optB88-vdW": 1.05, "rev-vdW-DF2": 1.06, "ωB97M-V": 0.95}, "agreement": "The slab's 5 methods with dispersion agree on the sign, and span 0.11 eV, or 11% of r²SCAN+rVV10's value."}, {"quantity": "reaction energy with all the products on the surface, from the surface before it", "eV": {"r²SCAN+rVV10": 0.96, "HSE06-D3(BJ)": 0.99, "optB88-vdW": 0.99, "rev-vdW-DF2": 1.02, "ωB97M-V": 0.86}, "agreement": "The slab's 5 methods with dispersion agree on the sign, and span 0.16 eV, or 17% of r²SCAN+rVV10's value."}, {"quantity": "reaction energy with the by-product in the gas, from the surface before it", "eV": {"r²SCAN+rVV10": 2.64, "HSE06-D3(BJ)": 2.67, "optB88-vdW": 2.71, "rev-vdW-DF2": 2.44, "ωB97M-V": 2.68}, "agreement": "The slab's 5 methods with dispersion agree on the sign, and span 0.27 eV, or 10% of r²SCAN+rVV10's value."}, {"quantity": "desorption energy of the by-product, which includes the surface's relaxation afterwards, with no barrier searched for", "eV": {"r²SCAN+rVV10": 1.69, "HSE06-D3(BJ)": 1.68, "optB88-vdW": 1.72, "rev-vdW-DF2": 1.41, "ωB97M-V": 1.82}, "agreement": "The slab's 5 methods with dispersion agree on the sign, and span 0.41 eV, or 24% of r²SCAN+rVV10's value."}], "states": [{"state": "the path's start", "is": "a minimum", "energy_eV": 0.03, "lengths_Å": {"H95–O102": 2.89, "O94–H95": 0.99, "O102–Hf55": 2.03}, "other_bonds_since_the_reactants": "Hf71–N114 formed"}, {"state": "the saddle", "is": "a saddle", "energy_eV": 1.0, "lengths_Å": {"H95–O102": 1.1, "O94–H95": 1.37, "O102–Hf55": 2.24}, "angles_deg": {"O94–H95–O102": 143, "Hf55–O102–H95": 75}, "imaginary_wavenumber_per_cm": 456, "bonded_neighbours_Å": {"Hf55": "O70 2.01, O81 2.05, O94 2.11, O96 2.17, O72 2.21, O102 2.24, O51 2.24, H95 2.23", "O94": "Hf84 2.03, Hf55 2.11", "H95": "O102 1.10, Hf55 2.23", "O102": "H95 1.10, Si104 1.65, Hf55 2.24"}, "bader_charges_e": {"Hf55": 2.7, "O94": -1.32, "H95": 0.64, "O102": -1.52}, "gap_eV": {"r²SCAN+rVV10": 3.6, "HSE06-D3(BJ)": 4.52}, "dipole_e_Å": 0.68, "other_bonds_since_the_reactants": "O51–Hf55 and Hf71–N114 formed"}, {"state": "the path's end", "is": "a minimum", "energy_eV": 0.96, "lengths_Å": {"H95–O102": 0.99, "O94–H95": 1.79, "O102–Hf55": 2.3}, "bonded_neighbours_Å": {"Hf55": "O70 2.02, O94 2.04, O81 2.05, O96 2.18, O72 2.23, O51 2.28, O102 2.30", "O94": "Hf84 2.01, Hf55 2.04", "H95": "O102 0.99", "O102": "H95 0.99, Si104 1.68, Hf55 2.30"}, "bader_charges_e": {"Hf55": 2.69, "O94": -1.31, "H95": 0.65, "O102": -1.49}, "gap_eV": {"r²SCAN+rVV10": 3.69, "HSE06-D3(BJ)": 4.49}, "dipole_e_Å": 0.8, "other_bonds_since_the_reactants": "O51–Hf55 and Hf71–N114 formed"}, {"state": "the surface after the step", "is": "a minimum", "bonded_neighbours_Å": {"Hf55": "O94 1.96, O81 1.99, O70 2.04, O96 2.17, O72 2.21, O51 2.27", "O94": "Hf55 1.96, Hf84 2.02"}, "bader_charges_e": {"Hf55": 2.64, "O94": -1.28}, "gap_eV": {"r²SCAN+rVV10": 3.24, "HSE06-D3(BJ)": 4.25}, "band_edges_from_the_vacuum_eV": {"r²SCAN+rVV10": {"highest_filled": -4.88, "lowest_empty": -1.64}, "HSE06-D3(BJ)": {"highest_filled": -5.54, "lowest_empty": -1.29}}, "dipole_e_Å": 0.31, "other_bonds_since_the_reactants": "O51–Hf55 formed"}, {"state": "the leaving gas", "is": "a molecule of SiC₄H₁₃NO", "lengths_Å": {"H95–O102": 0.96}, "bonded_neighbours_Å": {"H95": "O102 0.96", "O102": "H95 0.96, Si104 1.65"}, "bader_charges_e": {"H95": 0.58, "O102": -1.43}, "homo_lumo_gap_eV": {"r²SCAN+rVV10": 4.87, "HSE06-D3(BJ)": 5.25}}], "vibrations_at_its_top": {"method": "r²SCAN+rVV10, harmonic, with imaginary wavenumbers written as negative", "moving_atoms": "C4H13NO2Si", "zero_point_energy_less_the_reactants_eV": -0.05, "wavenumbers_per_cm": [3129, 3126, 3120, 3112, 3102, 3098, 3076, 3067, 3033, 3020, 2990, 2964, 1885, 1503, 1492, 1485, 1471, 1461, 1455, 1451, 1447, 1443, 1427, 1276, 1268, 1241, 1178, 1124, 1113, 1098, 1036, 966, 912, 884, 844, 796, 749, 731, 694, 677, 603, 472, 446, 420, 394, 356, 342, 327, 311, 288, 257, 241, 224, 217, 205, 198, 172, 170, 141, 98, 66, 60, -409]}, "positions_Å": {"the saddle": "Hf55 4.17 4.64 16.58; Hf71 7.39 6.75 15.45; Hf84 2.01 6.81 15.45; O94 3.20 6.46 17.06; H95 4.19 6.37 18.00; O102 4.99 5.70 18.38; Si104 6.45 6.07 19.04; C105 6.66 4.84 20.43; H106 6.57 3.80 20.10; H107 7.63 4.93 20.93; H108 5.88 5.02 21.18; C109 6.46 7.78 19.77; H110 7.39 7.96 20.33; H111 5.64 7.86 20.48; H112 6.36 8.55 19.01; C113 8.24 4.46 17.79; N114 7.82 5.88 17.89; C115 8.98 6.64 18.43; H116 7.43 3.86 17.37; H117 8.53 4.05 18.77; H118 9.10 4.38 17.13; H119 8.79 7.71 18.37; H120 9.86 6.41 17.84; H121 9.19 6.38 19.48", "the surface after the step": "O51 3.88 2.84 15.16; Hf55 4.13 4.68 16.46; O70 5.96 5.36 15.89; O72 5.17 3.01 17.47; O81 3.24 5.18 14.75; Hf84 2.02 6.81 15.47; O94 3.20 6.31 17.03; O96 2.43 3.51 17.14"}}], "rates": {"about": "Rates are by transition-state theory, from each named method's energies on r²SCAN+rVV10's structures, with a value for each temperature. The spread is the range of the methods' logarithms. rev-vdW-DF2 and optB88-vdW are close kin, so their agreement shows little. Gases are ideal, with their translation, rigid rotation, symmetry number and spin. Calculated vibrations are r²SCAN+rVV10's harmonic ones, of the whole molecule and of the surface's light atoms that it engages. A small imaginary one counts as real, and any under 50 cm⁻¹ is raised to that. Every site is taken to cover 0.2 nm², to match the calculated one, to ignore its neighbours and to trap each molecule that strikes it while it's empty. Desorption follows from that by detailed balance. “At once” marks a constant over kT/h, about 10¹³ s⁻¹, where this theory fails and no spread is given. A reaction's rate is how fast an unreacted site is converted for good, if that were its only reaction. A layer's group that leaves as a molecule counts as lost only once it's in the gas. Tunnelling, other conformers and a weakly bound molecule's free gliding are left out, so the spread isn't the whole error. These are single steps on an ideal face, and not rates of growth.", "celsius": [150, 250, 350, 450], "reactions": [{"equation": "C₄H₁₂NOSi* + H* → C₄H₁₃NOSi", "vibrations": "calculated", "over_its_transition_state": {"log10_prefactor_per_second_at_250_C": 11.3, "arrhenius_activation_energy_eV_at_250_C": {"r²SCAN+rVV10": 0.94, "rev-vdW-DF2": 1.01, "optB88-vdW": 0.99, "HSE06-D3(BJ)": 0.98, "ωB97M-V": 0.89}, "log10_rate_constant_per_second": {"r²SCAN+rVV10": [0.2, 2.3, 3.7, 4.8], "rev-vdW-DF2": [-0.6, 1.6, 3.2, 4.3], "optB88-vdW": [-0.5, 1.8, 3.3, 4.4], "HSE06-D3(BJ)": [-0.3, 1.9, 3.4, 4.5], "ωB97M-V": [0.7, 2.7, 4.1, 5.1], "spread": [1.3, 1.1, 0.9, 0.8]}}, "log10_reverse_rate_constant_per_second": {"r²SCAN+rVV10": ["at once", 12.9, 12.8, 12.8], "rev-vdW-DF2": ["at once", 12.9, 12.8, 12.8], "optB88-vdW": [12.7, 12.7, 12.7, 12.6], "HSE06-D3(BJ)": [12.9, 12.8, 12.8, 12.7], "ωB97M-V": [12.3, 12.4, 12.4, 12.4], "spread": [null, 0.5, 0.4, 0.4]}, "desorption_of_its_by_product": {"log10_prefactor_per_second_at_250_C": 20.2, "arrhenius_activation_energy_eV_at_250_C": {"r²SCAN+rVV10": 1.58, "rev-vdW-DF2": 1.31, "optB88-vdW": 1.61, "HSE06-D3(BJ)": 1.57, "ωB97M-V": 1.71}, "log10_rate_constant_per_second": {"r²SCAN+rVV10": [1.4, 5.0, 7.4, 9.1], "rev-vdW-DF2": [4.6, 7.6, 9.6, 11.1], "optB88-vdW": [1.0, 4.7, 7.2, 8.9], "HSE06-D3(BJ)": [1.5, 5.1, 7.5, 9.2], "ωB97M-V": [-0.2, 3.7, 6.3, 8.2], "spread": [4.8, 3.9, 3.3, 2.9]}}, "log10_rate_per_site_per_second": {"r²SCAN+rVV10": [-11.4, -5.6, -1.7, 1.2], "rev-vdW-DF2": [-9.0, -3.6, 0.0, 2.6], "optB88-vdW": [-12.2, -6.2, -2.2, 0.7], "HSE06-D3(BJ)": [-11.7, -5.9, -1.9, 1.0], "ωB97M-V": [-11.9, -6.0, -2.0, 0.9], "spread": [3.2, 2.6, 2.2, 1.9]}}]}, "run_times": ["r²SCAN+rVV10 relaxation, with the learned potential PET-MAD choosing the steps, 2 runs (119 to 139 atoms): 61 to 161 s each on 16 vCPUs (AMD EPYC).", "r²SCAN+rVV10 single point, with a search for lower electronic states, 6 runs (119 to 139 atoms): 133 to 278 s each on 16 vCPUs (AMD EPYC, Intel Xeon).", "search for the step's paths with the learned potential PET-MAD and D3(BJ) (139 atoms): 5,224 s on 32 vCPUs (Intel Xeon).", "r²SCAN+rVV10 search for saddles and their ends in the DFT code, with the learned potential PET-MAD choosing the steps (139 atoms): 1,129 s on 16 vCPUs (AMD EPYC).", "r²SCAN+rVV10 relaxation of a molecule in the DFT code, with the learned potential PET-MAD choosing the steps (20 atoms): 30 s on 8 vCPUs (AMD EPYC).", "r²SCAN+rVV10 single point of a molecule in the DFT code, with a search for lower electronic states (20 atoms): 29 s on 8 vCPUs (AMD EPYC).", "rev-vdW-DF2 single point of a molecule in the DFT code, with a search for lower electronic states (20 atoms): 28 s on 8 vCPUs (AMD EPYC).", "optB88-vdW single point of a molecule in the DFT code, with a search for lower electronic states (20 atoms): 29 s on 8 vCPUs (AMD EPYC).", "HSE06-D3(BJ) single point of a molecule in the DFT code, with a search for lower electronic states (20 atoms): 39 s on 8 vCPUs (AMD EPYC).", "ωB97M-V single point of a molecule in the DFT code, with a search for lower electronic states (20 atoms): 83 s on 8 vCPUs (AMD EPYC).", "rev-vdW-DF2 single point, with a search for lower electronic states (139 atoms): 88 s on 16 vCPUs (AMD EPYC).", "optB88-vdW single point, with a search for lower electronic states (139 atoms): 56 s on 16 vCPUs (AMD EPYC).", "HSE06-D3(BJ) single point, with a search for lower electronic states (139 atoms): 22 s on one H100.", "ωB97M-V single point, with a search for lower electronic states (139 atoms): 50 s on one H100.", "rev-vdW-DF2 single points on 3 structures in the DFT code, with a search for lower electronic states (139 atoms): 229 s on 16 vCPUs (AMD EPYC).", "optB88-vdW single points on 3 structures in the DFT code, with a search for lower electronic states (139 atoms): 278 s on 16 vCPUs (AMD EPYC).", "HSE06-D3(BJ) single points on 3 structures in the DFT code, with a search for lower electronic states (139 atoms): 65 s on one H100.", "ωB97M-V single points on 3 structures in the DFT code, with a search for lower electronic states (139 atoms): 157 s on one H100.", "r²SCAN+rVV10 force constants by finite differences in the DFT code, 7 runs (119 to 139 atoms): 111 to 1,674 s each on 16 vCPUs (AMD EPYC, Intel Xeon).", "r²SCAN+rVV10 force constants by finite differences in the DFT code (20 atoms): 6,533 s on 8 vCPUs (Intel Xeon)."]}